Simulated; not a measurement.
{"formula": "CuCl", "space_group": "F-43m", "property": "relaxed structure and ground state", "method": {"name": "r²SCAN0", "program": "dft", "in_general": "The crystal is relaxed with density functional theory in a plane-wave PAW code, using r²SCAN0, a hybrid of r²SCAN with a quarter of exact exchange, with spin. DFT starts from a learned potential's guess (PET-MAD or PET-OMat) where that lies near the starting structure, and from the starting structure too where the guess goes far. A few collinear magnetic orders are tried wherever a moment survives, and the relaxation keeps the starting symmetry unless such an order lowers it. All this is at 0 K, for perfectly ordered crystals, without zero-point energy, spin–orbit coupling, a Hubbard U or long-range dispersion forces. Here r²SCAN relaxes each crystal first and searches its magnetic orders. r²SCAN0 then relaxes it again on a coarser k-mesh, and its energy is corrected to the usual mesh by the change that r²SCAN shows between the two. In HSE06, where we tested it, that leaves an error of about 2 meV per atom in an insulator, and up to 20 in a metal. Where both functionals give a crystal no moments and a gap of over 0.15 eV, and r²SCAN shows that the coarser mesh displaces its structure, that is corrected in the same way."}, "structure": {"cell": {"a": 5.402}, "sites": [["Cu", "4a", 0, 0, 0], ["Cl", "4c", 0.25, 0.25, 0.25]], "relaxed_in": "r²SCAN0", "starting_structure": "a measured one from the Crystallography Open Database", "before_relaxation": {"space_group": "F-43m", "cell": {"a": 5.42}, "sites": [["Cu", "4a", 0, 0, 0], ["Cl", "4c", 0.25, 0.25, 0.25]]}}, "values": {"volume_Å3_per_atom": 19.7, "density_g_per_cm3": 4.17, "formation_energy_eV_per_atom": -0.782, "band_gap_eV": 3.35, "least_direct_gap_eV": 3.35, "magnetic_order": "none"}, "measured": ["Measured at an unlisted temperature: a = 5.420 Å (Hull and Keen, Physical Review B, 1994; COD 9013925). The relaxed volume is 1.0% smaller."], "notes_on_the_results": {"notes": ["Relaxed CuCl: space group F-43m, 2 atoms in the primitive cell, 19.70 Å³ per atom, 4.17 g/cm³", "Neighbours: Cu has 4 Cl at 2.34 Å [CuCl₄ tetrahedron]. Cl has 4 Cu at 2.34 Å. The shortest Cu–Cu distance is 3.82 Å.", "Formation energy: −0.782 eV per atom, from fcc Cu (space group Fm-3m) and Cl₂ molecules.", "Magnetism: no moments. No lower state with moments came from a search in r²SCAN, or from a start with high spins in r²SCAN0.", "r²SCAN had relaxed the crystal to 19.22 Å³ per atom.", "Band gap (r²SCAN0): 3.35 eV, direct, at Γ. On this structure r²SCAN's gap is 0.92 eV, and direct."]}, "run_times": {"this_calculation": ["r²SCAN single point, 8 runs: from 1 s (2 atoms, 8×8×8 k-mesh, light settings) to 10 s (4 atoms, 256 k-points, spin-polarised, light settings) on 4 vCPUs, summing to 24 s.", "r²SCAN relaxation (2 atoms, 8×8×8 k-mesh, 4 steps): 6 s on 4 vCPUs (Intel Xeon).", "r²SCAN0 single point, 5 runs (2 atoms): from 5 s (6×6×6 k-mesh) to 9 s (6×6×6 k-mesh, spin-polarised) on 16 vCPUs (Intel Xeon), summing to 33 s.", "PBEsol+U single point (2 atoms, 4×4×4 k-mesh, spin-polarised): 1 s on 4 vCPUs (Intel Xeon).", "r²SCAN0 relaxation (2 atoms, 6×6×6 k-mesh, 4 steps): 70 s on 16 vCPUs (Intel Xeon).", "r²SCAN single point with band energies, 2 runs (2 atoms, 8×8×8 k-mesh): 2 s (bands at 2 k-points) and 3 s (bands at 108 k-points) on 4 vCPUs (Intel Xeon).", "Together these used 30 vCPU-minutes."]}}